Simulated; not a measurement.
{"formula": "SrB2O4", "space_group": "Pbcn", "property": "point defect", "of": {"defect": "interstitial O"}, "method": {"name": "r²SCAN supercell at one k-point, searched from several starting structures in PBEsol, corrected for its size, and set against HSE06's band edges", "program": "VASP 6.6.1, with our DFT code for the band edges and the permittivity, and pydefect 0.10.1 for the correction"}, "notes": ["Charges from +2 to −2 were calculated, in a supercell of 112 atoms whose images lie 10.9 Å apart. There, at one mean-value k-point, away from Γ, VASP relaxed 16 defect structures with PBEsol, and then, with r²SCAN, the best at each charge that the defect held. A relaxation stops, often at its first step in the second functional, once it is predicted to gain under 4 meV more in the first or 8 meV in the second, and that gain is counted. One that runs out of steps may have up to 50 meV left. The size correction (after Kumagai and Oba) uses a static permittivity of 5.4 to 7.4 by axis.", "Each charge's spin was chosen at a k-point that splits degenerate levels, and in PBEsol unless another came close there, so a higher one may be the true one. Only its likeliest places were calculated, so a lower one may have been missed. Only the nearest neighbours are listed, so longer bonds may be left out.", "The remaining notes are on the crystal's structure and ground state.", "A real form can lie above another if it is made at high pressure or temperature. DFT can also misrank two forms, as r²SCAN puts rutile above anatase, and hcp Co above bcc.", "The gap in r²SCAN is typically 20 to 30% too narrow, by our tests."], "caution": "Some of these results are doubtful; see the notes after them.", "values": {"stable_charges": null, "transition_levels": null, "formation_energy_with_fermi_level_at_valence_band_top_eV": null, "formation_energy_with_fermi_level_in_mid_gap_eV": null}, "structure": {"cell": {"a": 12.033, "b": 4.343, "c": 6.583}, "sites": [["Sr", "4c", 0, 0.2382, 0.25], ["B", "8d", 0.1943, 0.3305, 0.6262], ["O", "8d", 0.091, 0.2364, 0.5944], ["O", "8d", 0.2112, 0.3503, 0.1471]], "relaxed_in": "r²SCAN", "starting_structure": "a measured one from the Crystallography Open Database"}, "ground_state": {"method": "r²SCAN", "program": "our DFT code", "energy_above_hull_meV_per_atom": 7, "magnetic_order": "none"}, "notes_on_the_results": {"notes": ["The band edges are HSE06's, by our DFT code, 6.8 eV apart. Aligned by the mean electrostatic potential, HSE06's valence-band top lies 0.86 eV below r²SCAN's, and its conduction-band bottom 0.35 eV above r²SCAN's, whose gap is 5.62 eV with the supercell's settings. Unless it is said below, a deep level stays put while those edges move, so its depth changes by that edge's shift.", "The defect's levels aren't settled, since at a charge of +2 a run didn't finish or didn't settle.", "The study goes on without counting those runs of the defect, so none of the numbers below is settled. As the Fermi level rises through the gap, the defect's charge goes from +1 to 0, then −2. (+1/0) lies 0.67 eV above the valence-band top and 6.16 eV below the conduction-band bottom. (0/−2) lies 2.84 eV above the valence-band top and 4.00 eV below the conduction-band bottom. It takes more than one electron at once, but there the charge −1 lies 0.02 eV higher, so near that a negative U isn't shown.", "At a charge of −2, it has 2 B at 1.47 Å. At a charge of 0, it has 1 B at 1.48 Å and 1 O at 1.53 Å. At a charge of +1, with one unpaired electron and 52% of the atoms' spin on one O, it has 1 O at 1.38 Å.", "Formation energy, not settled: 1.27 eV with the Fermi level in mid-gap (1.76 eV at the valence-band top and −5.56 eV at the conduction-band bottom), under the conditions of growth that favour the defect most, with a chemical potential, counted from the element at 0 K, of −1.10 eV for O, in equilibrium with O₂ gas at 1000 K and 1 bar. Under the conditions that favour it least, it costs 3.29 eV more. Where the energy is below zero, the defect would form until it had moved the Fermi level.", "At a charge of 0 the defect can capture an electron from the conduction-band bottom, which frees 3.98 eV. Its luminescence isn't settled, since its levels aren't, so these numbers are only for information. The atoms then move, by 7.9 amu^½ Å in mass-weighted distance, and give 3.78 eV to phonons, so the emission peaks at 0.20 eV. Of that relaxation, 0.36 eV is the correction for the cell's size, mostly for the ions' polarisation beyond it. The motion and its forces are only those within the cell. By the forces that set off that motion, the phonons' mean energy is 94 meV, and so the Huang–Rhys factor is 40. That makes the band 1.41 eV wide at half its height in the cold, and 1.44 eV at 300 K. The two states' parabolas cross 0.00 eV up, which is the classical barrier to capture without light. Any error in HSE06's gap passes into these energies. This capture is at the level (0/−1), 2.86 eV above the valence-band top and 3.98 eV below the conduction-band bottom. That isn't among the levels above, since the state at a charge of −1 misses being stable by 0.02 eV where it comes nearest. In that state, with one unpaired electron and 70% of the atoms' spin on two O, it has 2 B at 1.51 Å.", "At a charge of +2 at least one starting structure didn't settle, or rearranged the whole cell, and is left out.", "The remaining notes are on the crystal's structure and ground state.", "The crystal lies 7 meV per atom above another structure of this formula, one built by analogy with a form of SrB₂S₄, in space group P2_1/c."], "on_the_method": {"known_error": "This sort of defect wasn't checked systematically, but donors' levels deeper than 0.1 eV were 0.4 eV from measured ones on average, and anion vacancies' 0.6 eV; formation energies were 0.5 eV off for Schottky and Frenkel pairs, nearly all in halides, and a like calculation of neutral oxygen vacancies was 0.8 eV off."}}, "run_times": {"this_property": ["Our DFT code, r²SCAN single point (28 atoms, 24 k-points): 12 s on 4 vCPUs (Intel Xeon 6975P-C).", "Our DFT code, HSE06 single point with band energies (28 atoms, 30 k-points, bands at 1 k-point): 88 s on 16 vCPUs (AMD EPYC).", "Our DFT code, r²SCAN single point with band energies (28 atoms, 64 k-points, bands at 4 k-points): 18 s on 4 vCPUs (AMD EPYC).", "Our DFT code, r²SCAN DFPT Γ-point phonons, permittivity and Born charges with their ground state (28 atoms, 24 k-points, further k-points of its own for the field's response): 5 s on one H100 GPU.", "pydefect, finite-size charge corrections, 16 runs: 2 to 3 s each on 4 vCPUs (AMD EPYC), summing to 36 s.", "Its runs, timed or not, include those on the perfect crystal, and any on an element, but not those behind its hull of competing phases."]}}